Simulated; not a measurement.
{"formula": "LiAgPd2F6", "space_group": "R3", "property": "orbital make-up of the electronic states", "method": {"name": "r²SCAN, with Löwdin's projections of the states", "program": "our DFT code", "known_error": "In our tests on 61 crystals, our DFT code and VASP agreed within 0.05 eV on a centre and 1 point on a share nine times in ten, but another choice of orbitals often changes a share by 10 to 60% of itself, and typically moves a centre by 0.1 eV, or by 0.3 for an early metal's d and 0.7 for a metal's p."}, "notes": ["Our DFT code projects the states on free atoms' orbitals, made orthogonal by Löwdin's method, and our own script averages over energy, so counts and shares are approximate.", "A shell's centre is the mean energy of the middle 80% of its filled states, over all its element's atoms, and its marks are the means around their 10% and 90% points. Its count includes its share of the bonds, so a formally empty shell has one too.", "What a shell has below the lowest energy that is counted, as in the 2s bands of N, O and F, is left out, so its count can be short.", "Energies are from the valence-band top, and states are counted down to −12 eV. A shell may have gaps between its marks, so its centre is a mean and needn't be a level. Weight in a distant band can pull a mark far out, and the centre too.", "The shares of the highest filled and the lowest empty state are means over any states that are degenerate with them. Those within 0.3 eV can differ, since a flatter band nearby can outweigh that state.", "The rest of the states lies in shells that aren't named, such as most elements' outer s, or in no orbital, as between the atoms. Most metals' empty p shells aren't projected on, so their neighbours' counts and shares take in part of that weight.", "The remaining notes are on the crystal's structure and ground state.", "r²SCAN can choose the wrong magnetic order, or give one to a crystal that really has none."], "caution": "The crystal's structure or ground state is in some doubt; see the notes after the results.", "values": {"filled_shells": {"Ag 4d": {"electrons_per_atom": 9.9, "centre_eV": -0.83, "lower_mark_eV": -2.7, "upper_mark_eV": -0.2}, "Pd 4d": {"electrons_per_atom": 8.3, "centre_eV": -1.69, "lower_mark_eV": -5.2, "upper_mark_eV": -0.3}, "F 2p": {"electrons_per_atom": 5.7, "centre_eV": -4.0, "lower_mark_eV": -5.5, "upper_mark_eV": -1.5}}, "shares_within_0.3_eV_of_the_valence_band_top_percent": {"Pd 4d": 38, "Ag 4d": 33, "F 2p": 27, "the rest": 2}, "shares_within_0.3_eV_of_the_conduction_band_bottom_percent": {"Pd 4d": 75, "F 2p": 19, "the rest": 5}, "shares_of_the_highest_filled_state_percent": {"Pd 4d": 39, "F 2p": 30, "Ag 4d": 29, "the rest": 2}, "shares_of_the_lowest_empty_state_percent": {"Pd 4d": 77, "F 2p": 16, "the rest": 7}}, "structure": {"cell": {"a": 5.574, "c": 14.726}, "sites": [["Li", "3a", 0, 0, 0], ["Ag", "3a", 0, 0, 0.4807], ["Pd", "3a", 0, 0, 0.2035], ["Pd", "3a", 0, 0, 0.6931], ["F", "9b", 0.0023, 0.3387, 0.9491], ["F", "9b", 0.0758, 0.7177, 0.7706]], "relaxed_in": "r²SCAN", "starting_structure": "a calculated one from the Alexandria database"}, "ground_state": {"method": "r²SCAN", "program": "our DFT code", "energy_above_hull_meV_per_atom": 41, "magnetic_order": "ferrimagnetic"}, "notes_on_the_results": {"notes": ["The remaining notes are on the crystal's structure and ground state.", "Its opposed Pd moments are equal, as in an antiferromagnet, and it counts as ferrimagnetic only because no symmetry relates their sites.", "Without a U, the gap in r²SCAN of a compound with moments on an open d shell can be several times too narrow."]}, "run_times": {"this_property": ["Our DFT code, r²SCAN single point with density of states (10 atoms, 6×6×6 k-mesh, 12×12×12 k-mesh for the density of states, spin-polarised): 68 s on 16 vCPUs (Intel Xeon)."]}}